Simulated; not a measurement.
{"formula": "Ca3Co2O7", "space_group": "Cc", "property": "electric field gradients and quadrupole couplings", "method": {"name": "r²SCAN+U (U = 2.3 eV on Co)", "program": "dft", "known_error": "In our tests on 74 crystals, none a known magnet or with a U, 83 quadrupole couplings lay typically 10% from the measured ones, but small ones can be far off, and in four salts with nearly degenerate d orbitals Fe's Mössbauer splittings were mostly 1.6 to 3 times too large."}, "notes": ["The gradients are for atoms at rest. Vzz is the tensor's principal value of largest size. A coupling is the size of eQVzz/h, for the isotope's tabulated quadrupole moment Q (Stone, IAEA, INDC(NDS)-0833, 2021). A site's number counts its element's sites in the structure's order.", "The gradients are those of the magnetic state, whose order, uneven filling of the orbitals or slight distortion can give a site a gradient or an asymmetry that the structure's symmetry forbids. Where it makes a site's atoms differ, the largest is given. An NQR line leaves out the hyperfine field of that order, which would split it.", "The remaining notes are on the crystal's structure and ground state.", "In our tests on oxides, the gap in r²SCAN with a U missed measured ones by 0.5 eV on average, and was about as often too wide as too narrow.", "r²SCAN+U can choose the wrong magnetic order, or give one to a crystal that really has none."], "caution": "Some of these results are doubtful; see the notes after them.", "structure": {"cell": {"a": 19.335, "b": 5.202, "c": 5.311, "beta": 89.87}, "sites": [["Ca", "4a", 0, 0.2483, 0], ["Ca", "4a", 0.127, 0.2534, 0.4961], ["Ca", "4a", 0.309, 0.2537, 0.5809], ["Co", "4a", 0.2142, 0.2494, 0.0355], ["Co", "4a", 0.4098, 0.2504, 0.034], ["O", "4a", 0.0092, 0.2093, 0.5355], ["O", "4a", 0.1175, 0.2941, 0.0374], ["O", "4a", 0.2012, 0.0376, 0.7432], ["O", "4a", 0.2278, 0.4597, 0.3319], ["O", "4a", 0.3094, 0.1836, 0.022], ["O", "4a", 0.3976, 0.4699, 0.3555], ["O", "4a", 0.4196, 0.0201, 0.7363]], "relaxed_in": "r²SCAN+U (U = 2.3 eV on Co)", "starting_structure": "a calculated one from the Materials Project"}, "values": {"sites": {"Ca1": {"Vzz_1e21_V_per_m2": -2.83, "asymmetry": 0.82, "isotope": "43Ca", "quadrupole_coupling_size_MHz": 2.8, "highest_NQR_line_MHz": 0.555}, "Ca2": {"Vzz_1e21_V_per_m2": -3.36, "asymmetry": 0.66, "isotope": "43Ca", "quadrupole_coupling_size_MHz": 3.32, "highest_NQR_line_MHz": 0.678}, "Ca3": {"Vzz_1e21_V_per_m2": -2.38, "asymmetry": 0.57, "isotope": "43Ca", "quadrupole_coupling_size_MHz": 2.35, "highest_NQR_line_MHz": 0.487}, "Co1": {"Vzz_1e21_V_per_m2": -13.2, "asymmetry": 0.32, "Vzz_axis": "at 77° to its shortest bond (to O)", "isotope": "59Co", "quadrupole_coupling_size_MHz": 134, "highest_NQR_line_MHz": 28.5}, "Co2": {"Vzz_1e21_V_per_m2": 10.4, "asymmetry": 0.14, "Vzz_axis": "towards a neighbouring O", "isotope": "59Co", "quadrupole_coupling_size_MHz": 106, "highest_NQR_line_MHz": 22.6}, "O1": {"Vzz_1e21_V_per_m2": 9.98, "asymmetry": 0.02, "isotope": "17O", "quadrupole_coupling_size_MHz": 6.18, "highest_NQR_line_MHz": 1.85}, "O2": {"Vzz_1e21_V_per_m2": 10.3, "asymmetry": 0.16, "isotope": "17O", "quadrupole_coupling_size_MHz": 6.36, "highest_NQR_line_MHz": 1.9}, "O3": {"Vzz_1e21_V_per_m2": 14.2, "asymmetry": 0.06, "isotope": "17O", "quadrupole_coupling_size_MHz": 8.8, "highest_NQR_line_MHz": 2.64}, "O4": {"Vzz_1e21_V_per_m2": 13.7, "asymmetry": 0.16, "isotope": "17O", "quadrupole_coupling_size_MHz": 8.51, "highest_NQR_line_MHz": 2.54}, "O5": {"Vzz_1e21_V_per_m2": 13.6, "asymmetry": 0.07, "isotope": "17O", "quadrupole_coupling_size_MHz": 8.42, "highest_NQR_line_MHz": 2.52}, "O6": {"Vzz_1e21_V_per_m2": 9.19, "asymmetry": 0.32, "isotope": "17O", "quadrupole_coupling_size_MHz": 5.69, "highest_NQR_line_MHz": 1.67}, "O7": {"Vzz_1e21_V_per_m2": 11.3, "asymmetry": 0.23, "isotope": "17O", "quadrupole_coupling_size_MHz": 7.01, "highest_NQR_line_MHz": 2.08}}}, "ground_state": {"method": "r²SCAN+U", "program": "dft", "energy_above_hull_meV_per_atom": 83, "magnetic_order": "antiferromagnetic"}, "notes_on_the_results": {"notes": ["By Löwdin's projections, Co1's d orbitals hold 7.08 electrons, and dxy + dx²−y² − (dxz + dyz)/2 − dz² is −0.49, with z along the axis of Vzz; Co2's d orbitals hold 6.95 electrons, and dxy + dx²−y² − (dxz + dyz)/2 − dz² is +0.66, with z along the axis of Vzz. These counts move charge from anions to cations, so they compare only between sites with like neighbours, and to about 0.03 electron. A positive imbalance makes Vzz more positive, but uneven p orbitals, which aren't counted, often outweigh it.", "Where the asymmetry is near 1, Vzz's sign and axis say little.", "The remaining notes are on the crystal's structure and ground state.", "The electrons with a U may settle in several states, and this is the lowest that a search found in this cell."]}, "run_times": {"this_property": ["r²SCAN+U single point with electric field gradients (48 atoms, 168 k-points, spin-polarised): 21 min on 16 vCPUs (AMD EPYC).", "r²SCAN+U single point (48 atoms, 168 k-points, spin-polarised): 7.5 min on 32 vCPUs (AMD EPYC).", "Together these used 9.5 vCPU-hours."]}}